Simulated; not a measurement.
{"formula": "MgZn4S5", "space_group": "P3m1", "property": "infrared spectrum", "method": {"name": "r²SCAN, from the harmonic vibrations at Γ and the Born charges", "program": "dft", "known_error": "In our tests of r²SCAN on 200 measured infrared and Raman lines of 41 crystals, half of the frequencies were within 1.6% and nine in ten within 7%, soft ones worst, but no intensity was compared with a measurement."}, "notes": ["By symmetry, the optical modes are 19A1 + 19E, seen in both Raman and infrared spectra.", "Only a few kinds of bond are examined in naming a mode's motion, so it may also stretch others.", "The lines are at their harmonic, transverse frequencies. Stability away from Γ wasn't calculated. Intensities are areas, averaged over directions and for a mole of the formula as it's written. A relative one has the largest as 100. Brackets give the direction of the field that is absorbed. Only the main shares of the kinetic energy are given.", "The remaining notes are on the crystal's structure and ground state.", "The gap in r²SCAN is typically 20 to 30% too narrow, by our tests."], "caution": "Some of these results are doubtful; see the notes after them.", "structure": {"cell": {"a": 3.844, "c": 31.549}, "sites": [["Mg", "1a", 0, 0, 0], ["Mg", "1a", 0, 0, 0.2048], ["Zn", "1a", 0, 0, 0.4055], ["Zn", "1a", 0, 0, 0.6023], ["Zn", "1a", 0, 0, 0.7991], ["Zn", "1b", "1/3", "2/3", 0.1022], ["Zn", "1b", "1/3", "2/3", 0.3071], ["Zn", "1b", "1/3", "2/3", 0.5039], ["Zn", "1b", "1/3", "2/3", 0.7007], ["Zn", "1b", "1/3", "2/3", 0.8974], ["S", "1a", 0, 0, 0.1269], ["S", "1a", 0, 0, 0.3313], ["S", "1a", 0, 0, 0.5281], ["S", "1a", 0, 0, 0.725], ["S", "1a", 0, 0, 0.9221], ["S", "1b", "1/3", "2/3", 0.0283], ["S", "1b", "1/3", "2/3", 0.2331], ["S", "1b", "1/3", "2/3", 0.4297], ["S", "1b", "1/3", "2/3", 0.6266], ["S", "1b", "1/3", "2/3", 0.8233]], "relaxed_in": "r²SCAN", "starting_structure": "a calculated one from the Alexandria database"}, "values": {"infrared_active_lines": 38, "strongest_line_cm-1": 267, "its_intensity_km_per_mol": 889, "total_intensity_km_per_mol": 2950, "highest_polar_longitudinal_frequency_cm-1": 421, "lines": [{"frequency_cm-1": 26, "symmetry": "E (⊥ c)", "relative_intensity": 0, "raman_active": true, "kinetic_energy": "Zn 63%, S 34%"}, {"frequency_cm-1": 28, "symmetry": "E (⊥ c)", "relative_intensity": 0, "raman_active": true, "kinetic_energy": "Zn 55%, S 37%"}, {"frequency_cm-1": 45, "symmetry": "E (⊥ c)", "relative_intensity": 0, "raman_active": true, "kinetic_energy": "Zn 67%, S 31%"}, {"frequency_cm-1": 52, "symmetry": "E (⊥ c)", "relative_intensity": 0, "raman_active": true, "kinetic_energy": "Zn 61%, S 33%"}, {"frequency_cm-1": 63, "symmetry": "A1 (∥ c)", "relative_intensity": 0, "raman_active": true, "kinetic_energy": "Zn 64%, S 33%"}, {"frequency_cm-1": 63, "symmetry": "E (⊥ c)", "relative_intensity": 0, "raman_active": true, "kinetic_energy": "Zn 69%, S 29%"}, {"frequency_cm-1": 66, "symmetry": "A1 (∥ c)", "relative_intensity": 0, "raman_active": true, "kinetic_energy": "Zn 56%, S 36%"}, {"frequency_cm-1": 67, "symmetry": "E (⊥ c)", "relative_intensity": 0, "raman_active": true, "kinetic_energy": "Zn 62%, S 31%"}, {"frequency_cm-1": 71, "symmetry": "E (⊥ c)", "relative_intensity": 0, "raman_active": true, "kinetic_energy": "Zn 74%, S 25%"}, {"frequency_cm-1": 73, "symmetry": "E (⊥ c)", "relative_intensity": 0, "raman_active": true, "kinetic_energy": "S 42%, Zn 32%, Mg 26%"}, {"frequency_cm-1": 76, "symmetry": "E (⊥ c)", "relative_intensity": 0, "raman_active": true, "kinetic_energy": "S 43%, Zn 30%, Mg 27%"}, {"frequency_cm-1": 115, "symmetry": "A1 (∥ c)", "relative_intensity": 0, "raman_active": true, "kinetic_energy": "Zn 73%, S 26%"}, {"frequency_cm-1": 126, "symmetry": "A1 (∥ c)", "relative_intensity": 0, "raman_active": true, "kinetic_energy": "Zn 67%, S 28%"}, {"frequency_cm-1": 159, "symmetry": "A1 (∥ c)", "relative_intensity": 0, "raman_active": true, "kinetic_energy": "Zn 82%, S 17%"}, {"frequency_cm-1": 174, "symmetry": "A1 (∥ c)", "relative_intensity": 0, "raman_active": true, "kinetic_energy": "Zn 81%, S 15%"}, {"frequency_cm-1": 188, "symmetry": "A1 (∥ c)", "relative_intensity": 0, "raman_active": true, "kinetic_energy": "Zn 94%"}, {"frequency_cm-1": 215, "symmetry": "A1 (∥ c)", "relative_intensity": 0, "raman_active": true, "kinetic_energy": "S 38%, Zn 31%, Mg 31%"}, {"frequency_cm-1": 230, "symmetry": "A1 (∥ c)", "relative_intensity": 12, "raman_active": true, "kinetic_energy": "Zn 48%, S 32%, Mg 19%"}, {"frequency_cm-1": 260, "symmetry": "E (⊥ c)", "relative_intensity": 5, "raman_active": true, "kinetic_energy": "S 70%, Zn 30%", "motion": "stretches Zn–S"}, {"frequency_cm-1": 261, "symmetry": "E (⊥ c)", "relative_intensity": 45, "raman_active": true, "kinetic_energy": "S 70%, Zn 29%", "motion": "stretches Zn–S"}, {"frequency_cm-1": 267, "symmetry": "E (⊥ c)", "relative_intensity": 100, "raman_active": true, "kinetic_energy": "S 68%, Zn 32%", "motion": "stretches Zn–S"}, {"frequency_cm-1": 268, "symmetry": "E (⊥ c)", "relative_intensity": 0, "raman_active": true, "kinetic_energy": "S 69%, Zn 31%", "motion": "stretches Zn–S"}, {"frequency_cm-1": 269, "symmetry": "E (⊥ c)", "relative_intensity": 9, "raman_active": true, "kinetic_energy": "S 71%, Zn 29%", "motion": "stretches Zn–S"}, {"frequency_cm-1": 271, "symmetry": "E (⊥ c)", "relative_intensity": 0, "raman_active": true, "kinetic_energy": "S 73%, Zn 27%", "motion": "stretches Zn–S"}, {"frequency_cm-1": 272, "symmetry": "E (⊥ c)", "relative_intensity": 1, "raman_active": true, "kinetic_energy": "S 75%, Zn 25%", "motion": "stretches Zn–S"}, {"frequency_cm-1": 273, "symmetry": "E (⊥ c)", "relative_intensity": 0, "raman_active": true, "kinetic_energy": "S 76%, Zn 24%", "motion": "stretches Zn–S"}, {"frequency_cm-1": 286, "symmetry": "A1 (∥ c)", "relative_intensity": 86, "raman_active": true, "kinetic_energy": "S 63%, Zn 25%", "motion": "stretches Zn–S"}, {"frequency_cm-1": 327, "symmetry": "A1 (∥ c)", "relative_intensity": 0, "raman_active": true, "kinetic_energy": "S 89%"}, {"frequency_cm-1": 329, "symmetry": "A1 (∥ c)", "relative_intensity": 0, "raman_active": true, "kinetic_energy": "S 80%, Zn 18%", "motion": "stretches Zn–S"}, {"frequency_cm-1": 337, "symmetry": "A1 (∥ c)", "relative_intensity": 0, "raman_active": true, "kinetic_energy": "S 88%", "motion": "stretches Zn–S"}, {"frequency_cm-1": 337, "symmetry": "A1 (∥ c)", "relative_intensity": 0, "raman_active": true, "kinetic_energy": "S 89%", "motion": "stretches Zn–S"}, {"frequency_cm-1": 337, "symmetry": "A1 (∥ c)", "relative_intensity": 0, "raman_active": true, "kinetic_energy": "S 87%", "motion": "stretches Zn–S"}, {"frequency_cm-1": 338, "symmetry": "A1 (∥ c)", "relative_intensity": 0, "raman_active": true, "kinetic_energy": "S 77%, Zn 23%", "motion": "stretches Zn–S"}, {"frequency_cm-1": 339, "symmetry": "A1 (∥ c)", "relative_intensity": 0, "raman_active": true, "kinetic_energy": "S 73%, Zn 27%", "motion": "stretches Zn–S"}, {"frequency_cm-1": 374, "symmetry": "E (⊥ c)", "relative_intensity": 15, "raman_active": true, "kinetic_energy": "Mg 56%, S 44%", "motion": "stretches Mg–S"}, {"frequency_cm-1": 374, "symmetry": "E (⊥ c)", "relative_intensity": 36, "raman_active": true, "kinetic_energy": "Mg 56%, S 44%", "motion": "stretches Mg–S"}, {"frequency_cm-1": 399, "symmetry": "A1 (∥ c)", "relative_intensity": 22, "raman_active": true, "kinetic_energy": "Mg 51%, S 44%", "motion": "stretches Mg–S"}, {"frequency_cm-1": 421, "symmetry": "A1 (∥ c)", "relative_intensity": 0, "raman_active": true, "kinetic_energy": "Mg 55%, S 44%", "motion": "stretches Mg–S"}]}, "ground_state": {"method": "r²SCAN", "program": "dft", "energy_above_hull_meV_per_atom": 18, "magnetic_order": "none"}, "notes_on_the_results": {"notes": ["The second strongest line, at 286 cm⁻¹, is 86% as strong as the strongest, so a small error could make them change places.", "The Born charges, as means over directions and each element's atoms, are 1.99 for Mg, 1.96 for Zn and −1.97 for S."]}, "run_times": {"this_property": ["r²SCAN DFPT Γ-point phonons, permittivity and Born charges with their ground state (20 atoms, 49 k-points, further k-points of its own for the field's response): 2.1 min on 16 vCPUs (AMD EPYC)."]}}